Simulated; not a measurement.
{"formula": "RhPd6Ag", "space_group": "C2/m", "property": "magnetic ground state among collinear orders", "method": {"name": "r²SCAN", "program": "dft", "known_error": "On metals with no moment on V to Ni or in an f shell in our tests, it told rightly whether a magnet has a net moment or is an antiferromagnet in 4 of 7, gave moments to 7 of 18 that have no magnetic order, and made weak magnets' moments several times too large. Its competing phases and elements may have used any of our builds. Put on one zero, their energies agreed within 0.13 meV per atom in nine of ten, but about one magnetic run in fifty ended in another state."}, "notes": ["The moments are spins alone, and a site's is that within a sphere whose radius is about 0.4 of its atom's shortest bond.", "A label such as Pd1 counts that element's sites, in the structure's order.", "r²SCAN can give a metal moments that are too large, or that the real one lacks, and can choose the wrong order."], "caution": "Some of these results are doubtful; see the notes after them.", "structure": {"cell": {"a": 8.79, "b": 3.918, "c": 7.848, "beta": 116.43}, "sites": [["Rh", "2a", 0, 0, 0], ["Pd", "4i", 0.2489, 0, 0.3717], ["Pd", "4i", 0.2504, 0, 0.8785], ["Pd", "4i", 0.4979, 0, 0.7559], ["Ag", "2c", 0, 0, 0.5]], "relaxed_in": "r²SCAN", "starting_structure": "a calculated one from the Alexandria database"}, "values": {"magnetic_order": "ferromagnetic", "kind_of_order_is_decided_in_this_method": true, "net_moment_μB_per_formula_unit": 3.53, "magnetisation_T": 0.34, "site_moments_μB": {"Rh": 1.38, "Pd1": 0.33, "Pd2": 0.43, "Pd3": 0.37}, "spin_polarisation_at_fermi_level_percent": -72, "list_of_orders": [{"order": "parallel spins", "energy_meV_per_magnetic_atom": 0}, {"order": "spins opposed in none of the Rh–Rh pairs at 3.92 Å, none at 4.81 Å and 1/4 at 7.34 Å", "energy_meV_per_magnetic_atom": 30}, {"order": "spins opposed in none of the Rh–Rh pairs at 3.92 Å, none at 4.81 Å and half at 7.34 Å", "energy_meV_per_magnetic_atom": 56}, {"order": "spins opposed in none of the Rh–Rh pairs at 3.92 Å, all at 4.81 Å and half at 7.34 Å (1.0 μB on Rh)", "energy_meV_per_magnetic_atom": 134}, {"order": "spins opposed in all of the Rh–Rh pairs at 3.92 Å, half at 4.81 Å and half at 7.34 Å (0.9 μB on Rh)", "energy_meV_per_magnetic_atom": 146}]}, "ground_state": {"method": "r²SCAN", "program": "dft", "energy_above_hull_meV_per_atom": 44}, "notes_on_the_results": {"notes": ["By their coarse meshes of k-points, the list's energies can be several meV off.", "The polarisation is averaged over about 0.1 eV, and is negative since it favours the minority spin.", "This is the lowest state found from nine collinear starts. The list's distances and energies, per Rh, are from rougher runs with fewer k-points, on the structure relaxed from parallel spins. With the two compared states relaxed and with the full k-points, the best other state of short period (spins opposed in none of the pairs at 3.92 Å, none at 4.81 Å and half at 7.34 Å) lies 50 meV per Rh higher. An order that turns over less often, as with two layers up and two down, or unevenly, as with one spin in four, lies closer to parallel spins, at +30 meV per Rh in the rougher runs, but isn't counted as the best other state. The list leaves out further states, from +138 up.", "The ground state leaves out spin–orbit coupling, which is strong on Rh, and can change or remove the moments, and with them the order and any gap."]}}